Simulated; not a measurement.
{"formula": "MnC10O2N8H8", "space_group": "P-1", "property": "electric field gradients and quadrupole couplings", "method": {"name": "r²SCAN+rVV10", "program": "dft", "known_error": "In our tests on 74 crystals, none a known magnet or with a U, 83 quadrupole couplings lay typically 10% from the measured ones, but small ones can be far off, and in four salts with nearly degenerate d orbitals Fe's Mössbauer splittings were mostly 1.6 to 3 times too large."}, "notes": ["The gradients are for atoms at rest. Vzz is the tensor's principal value of largest size. A coupling is the size of eQVzz/h, for the isotope's tabulated quadrupole moment Q (Stone, IAEA, INDC(NDS)-0833, 2021). A site's number counts its element's sites in the structure's order.", "The gradients are those of the magnetic state, whose order, uneven filling of the orbitals or slight distortion can give a site a gradient or an asymmetry that the structure's symmetry forbids. Where it makes a site's atoms differ, the largest is given. An NQR line leaves out the hyperfine field of that order, which would split it.", "Our tests had no ²H, and no ¹⁴N in a molecule. Where water or a CH₃, NH₃ or NH₄ group turns, a measured coupling is an average, and can be far smaller.", "The remaining notes are on the crystal's structure and ground state.", "Without a U, the gap in r²SCAN+rVV10 of a compound with moments on an open d shell can be several times too narrow.", "r²SCAN+rVV10 can choose the wrong magnetic order, or give one to a crystal that really has none."], "caution": "Some of these results are doubtful; see the notes after them.", "structure": {"cell": {"a": 6.227, "b": 7.045, "c": 7.578, "alpha": 70.08, "beta": 81.09, "gamma": 89.63}, "sites": [["Mn", "1a", 0, 0, 0], ["C", "2i", 0.136, 0.488, 0.3414], ["C", "2i", 0.1798, 0.3936, 0.522], ["C", "2i", 0.2569, 0.8792, 0.6408], ["C", "2i", 0.2786, 0.4841, 0.1678], ["C", "2i", 0.289, 0.915, 0.3266], ["O", "2i", 0.0968, 0.3122, 0.846], ["N", "2i", 0.0483, 0.4049, 0.6781], ["N", "2i", 0.1979, 0.9095, 0.7824], ["N", "2i", 0.2563, 0.977, 0.1695], ["N", "2i", 0.3382, 0.8319, 0.4947], ["H", "2i", 0.1881, 0.4283, 0.0813], ["H", "2i", 0.4136, 0.3879, 0.2064], ["H", "2i", 0.3234, 0.3082, 0.5487], ["H", "2i", 0.342, 0.6373, 0.081]], "relaxed_in": "r²SCAN+rVV10", "starting_structure": "a measured one from the Crystallography Open Database"}, "values": {"sites": {"Mn": {"Vzz_1e21_V_per_m2": 3.0, "asymmetry": 0.21, "Vzz_axis": "towards a neighbouring O", "isotope": "55Mn", "quadrupole_coupling_size_MHz": 23.9, "highest_NQR_line_MHz": 7.11}, "C1": {"Vzz_1e21_V_per_m2": -2.81, "asymmetry": 0.23}, "C2": {"Vzz_1e21_V_per_m2": -2.66, "asymmetry": 0.06}, "C3": {"Vzz_1e21_V_per_m2": -2.62, "asymmetry": 0.18}, "C4": {"Vzz_1e21_V_per_m2": 1.57, "asymmetry": 0.12}, "C5": {"Vzz_1e21_V_per_m2": -2.64, "asymmetry": 0.07}, "O": {"Vzz_1e21_V_per_m2": 25.3, "asymmetry": 0.6, "isotope": "17O", "quadrupole_coupling_size_MHz": 15.7, "highest_NQR_line_MHz": 4.42}, "N1": {"Vzz_1e21_V_per_m2": 4.38, "asymmetry": 0.55, "isotope": "14N", "quadrupole_coupling_size_MHz": 2.17, "highest_NQR_line_MHz": 1.92}, "N2": {"Vzz_1e21_V_per_m2": -2.9, "asymmetry": 0.88, "isotope": "14N", "quadrupole_coupling_size_MHz": 1.43, "highest_NQR_line_MHz": 1.39}, "N3": {"Vzz_1e21_V_per_m2": -3.14, "asymmetry": 0.78, "isotope": "14N", "quadrupole_coupling_size_MHz": 1.55, "highest_NQR_line_MHz": 1.46}, "N4": {"Vzz_1e21_V_per_m2": 8.02, "asymmetry": 0.41, "isotope": "14N", "quadrupole_coupling_size_MHz": 3.97, "highest_NQR_line_MHz": 3.38}, "H1": {"Vzz_1e21_V_per_m2": 2.66, "asymmetry": 0.04, "isotope": "2H", "quadrupole_coupling_size_MHz": 0.184, "highest_NQR_line_MHz": 0.14}, "H2": {"Vzz_1e21_V_per_m2": 2.83, "asymmetry": 0.06, "isotope": "2H", "quadrupole_coupling_size_MHz": 0.196, "highest_NQR_line_MHz": 0.15}, "H3": {"Vzz_1e21_V_per_m2": 2.73, "asymmetry": 0.09, "isotope": "2H", "quadrupole_coupling_size_MHz": 0.189, "highest_NQR_line_MHz": 0.146}, "H4": {"Vzz_1e21_V_per_m2": 2.71, "asymmetry": 0.05, "isotope": "2H", "quadrupole_coupling_size_MHz": 0.187, "highest_NQR_line_MHz": 0.143}}}, "ground_state": {"method": "r²SCAN+rVV10", "program": "dft", "energy_above_hull_meV_per_atom": 371, "magnetic_order": "antiferromagnetic"}, "notes_on_the_results": {"notes": ["By Löwdin's projections, Mn's d orbitals hold 5.18 electrons, and dxy + dx²−y² − (dxz + dyz)/2 − dz² is +0.04, with z along the axis of Vzz. These counts move charge from anions to cations, so they compare only between sites with like neighbours, and to about 0.03 electron. A positive imbalance makes Vzz more positive, but uneven p orbitals, which aren't counted, often outweigh it.", "Where the asymmetry is near 1, Vzz's sign and axis say little.", "The remaining notes are on the crystal's structure and ground state.", "Its volume ends 7% smaller than in the measured structure from which it began. The calculation leaves out thermal and zero-point expansion."]}, "run_times": {"this_property": ["r²SCAN+rVV10 single point with electric field gradients (58 atoms, 72 k-points, spin-polarised): 78 s on 16 vCPUs (AMD EPYC).", "r²SCAN+rVV10 single point (58 atoms, 72 k-points, spin-polarised): 87 s on 16 vCPUs (AMD EPYC).", "Together these used 44 vCPU-minutes."]}}